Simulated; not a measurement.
{"formula": "Tl3VF6", "space_group": "R-3m", "property": "dielectric response", "method": {"name": "r²SCAN+U (U = 1 eV on V) finite displacements for the vibrations and the Born charges, by forces and Berry phases, and HSE06 perturbation theory for the electronic permittivity, at 0 K, in its magnetic order", "program": "dft", "known_error": "In our tests of this method on magnetic insulators in which HSE06 gave a value, most of them with a U, the electronic permittivity was typically 5% from the measured one (12 crystals, whose mean errors reached 10%), and the static one typically 7% (15, many measured at room temperature, whose mean errors reached 21%)."}, "notes": ["Perturbation theory here doesn't take r²SCAN with spin, so the electronic permittivity is HSE06's, on the same structure.", "The indices and the reflectance, at normal incidence, hold well below the gap and above the vibrations, and the polarisability is by Clausius and Mossotti's relation. A single permittivity is a mean over directions, and the single index and the reflectance follow from the mean electronic permittivity. The principal indices are listed lowest first, and the birefringence is their spread.", "Tensors have x along a and y in the plane of a and b, and a Born tensor is that of the atom at its site's listed position, with a row for each direction of the field. An element's sites are numbered in the structure's order.", "The listed frequencies are harmonic, at Γ and transverse, with each degenerate set given once. Stability away from Γ wasn't calculated.", "The values leave out spin–orbit coupling.", "The remaining notes are on the crystal's structure and ground state.", "In our tests on five chlorides and bromides, the gap in r²SCAN with a U was up to 1.5 eV too narrow. We have tested no fluoride, whose gap may be several eV too narrow.", "r²SCAN+U can choose the wrong magnetic order, or give one to a crystal that really has none.", "With a U, an order of the d orbitals can distort a crystal far more than it really does."], "caution": "The crystal's structure or ground state is in some doubt; see the notes after the results.", "structure": {"cell": {"a": 6.021, "c": 18.476}, "sites": [["Tl", "3a", 0, 0, 0], ["Tl", "6c", 0, 0, 0.2198], ["V", "3b", 0, 0, 0.5], ["F", "18h", 0.1562, 0.8438, 0.5578]], "relaxed_in": "r²SCAN+U (U = 1 eV on V)", "starting_structure": "a calculated one from the Materials Cloud three-dimensional crystals database, as copied in the data set Massive Atomic Diversity"}, "values": {"static_permittivity": 17.8, "electronic_permittivity": 2.91, "ionic_permittivity": 14.9, "refractive_index": 1.71, "principal_refractive_indices": [1.677, 1.722, 1.722], "birefringence": 0.045, "reflectance_below_the_gap": 0.068, "electronic_polarisability_Å3_per_formula_unit": 18.0, "static_permittivity_tensor": [[19.7, 0, 0], [0, 19.7, 0], [0, 0, 14.0]], "electronic_permittivity_tensor": [[2.96, 0, 0], [0, 2.96, 0], [0, 0, 2.81]], "born_charges_e": [{"site": "Tl1", "mean": 1.81, "tensor": [[1.34, 0, 0], [0, 1.34, 0], [0, 0, 2.75]]}, {"site": "Tl2", "mean": 1.71, "tensor": [[1.91, 0, 0], [0, 1.91, 0], [0, 0, 1.31]]}, {"site": "V", "mean": 3.56, "tensor": [[4.02, 0, 0], [0, 4.02, 0], [0, 0, 2.64]]}, {"site": "F", "mean": -1.46, "tensor": [[-1.69, 0.28, -0.46], [0.28, -1.37, 0.26], [-0.4, 0.23, -1.33]]}], "infrared_active_frequencies_cm-1": [42, 65, 72, 76, 148, 245, 257, 453, 473], "permittivity_that_each_adds": [1.17, 0.83, 9.22, 2.62, 0.01, 0.06, 0.1, 0.23, 0.64], "other_optical_frequencies_cm-1": [44, 48, 51, 60, 196, 197, 218, 318, 516], "highest_polar_longitudinal_frequency_cm-1": 552}, "ground_state": {"method": "r²SCAN+U", "program": "dft", "energy_above_hull_meV_per_atom": 3, "magnetic_order": "ferromagnetic", "kind_of_order_is_decided_in_this_method": false}, "notes_on_the_results": {"notes": ["Of the 14.9 that the ions add to the mean permittivity, 9.22 comes from the vibration at 72 cm⁻¹ (kinetic energy 64% F, 22% Tl and 14% V) and 2.62 from that at 76 cm⁻¹ (49% F, 29% V and 23% Tl). The lowest vibration that adds 0.1 or more is at 42 cm⁻¹ (98% Tl), and adds 1.17. The polar vibrations' mean frequency, weighted by what each adds and taken over inverse squares, is 69 cm⁻¹.", "The lowest optical vibration's kinetic energy is 98% Tl, and the highest one's 100% F.", "The structure's symmetry forbids piezoelectricity.", "For comparison, the crystal was relaxed again and calculated wholly in PBEsol, with a U of 2.4 eV on V. Its volume there is 0.6% smaller. Its gap on the k-mesh is then 1.83 eV. That gives a mean electronic permittivity of 3.22 and a static one of 19.1, with the lowest vibration at 31 cm⁻¹. That relaxation, and any run in PBEsol with phonons or Berry phases, count in this record's times, but not in its values.", "The remaining notes are on the crystal's structure and ground state.", "The crystal's relaxation moved far from the starting structure.", "The crystal's relaxation began in space group Fm-3m with 10 atoms in the primitive cell, and didn't keep that symmetry.", "The magnetic order is undecided, since the lowest states are too close to rank with confidence."]}, "run_times": {"this_property": ["r²SCAN+U finite-difference Γ-point phonons with their ground state (10 atoms, 108 k-points, spin-polarised): 64 s on 16 vCPUs (AMD EPYC).", "r²SCAN+U single point with Berry-phase polarisation, 7 runs (10 atoms, 5×5×5 k-mesh, spin-polarised): 15 to 46 s each on 4 vCPUs (AMD EPYC), summing to 4.3 min.", "r²SCAN+U single point with Berry-phase polarisation, 2 runs (10 atoms, 5×5×5 k-mesh, spin-polarised): 22 to 23 s each on 16 vCPUs (AMD EPYC).", "HSE06 single point (10 atoms, 25 k-points, spin-polarised): 31 s on 16 vCPUs (AMD EPYC).", "HSE06 DFPT permittivity and Born charges with their ground state (10 atoms, 25 k-points, further k-points of its own for the field's response, spin-polarised): 2.0 min on 16 vCPUs (AMD EPYC).", "PBEsol+U single point, 4 runs (10 atoms, spin-polarised): from 6 s (25 k-points, light settings) to 9 s (4×4×4 k-mesh) on 4 vCPUs (AMD EPYC), summing to 28 s.", "PBEsol+U search for the lowest filling of the orbitals, 2 runs (10 atoms, 16 k-points, spin-polarised, light settings): 4 to 64 s each on 4 vCPUs (AMD EPYC).", "PBEsol+U relaxation (10 atoms, 4×4×4 k-mesh, spin-polarised, 6 steps): 12 s on 4 vCPUs (AMD EPYC).", "PBEsol+U relaxation (10 atoms, 200 k-points, spin-polarised, 2 steps): 6 s on 16 vCPUs (AMD EPYC).", "PBEsol+U single point with band energies, 3 runs (10 atoms, 200 k-points, spin-polarised): from 15 s (bands at 15 k-points) to 18 s (bands at 38 k-points) on 4 vCPUs (AMD EPYC), summing to 50 s.", "PBEsol+U DFPT Γ-point phonons, permittivity and Born charges with their ground state (10 atoms, 108 k-points, 144-point k-mesh for the field's response in a reduced basis, 384-point k-mesh for the sum of the electric susceptibility, spin-polarised): 3.1 min on 16 vCPUs (AMD EPYC).", "Together these used 2.5 vCPU-hours."]}}